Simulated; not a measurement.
{"formula": "K2Ca6Si4O15", "space_group": "P2/c", "property": "point defect", "of": {"defect": "Ba on K's site"}, "method": {"name": "HSE06 supercell at one k-point, with the atoms held where r²SCAN left them after a search in PBEsol, and corrected for its size", "program": "VASP 6.6.1, with our DFT code for the band gap and the permittivities, and pydefect 0.10.1 for the correction"}, "notes": ["Charges from +1 to −1 were calculated, in a supercell of 108 atoms whose images lie 9.2 Å apart. There, at one mean-value k-point, away from Γ, VASP relaxed eleven defect structures with PBEsol, and then, with r²SCAN, the best at each charge that the defect held. A relaxation stops, often at its first step in the second functional, once it is predicted to gain under 4 meV more in the first or 8 meV in the second, and that gain is counted. One that runs out of steps may have up to 50 meV left. The size correction (after Kumagai and Oba) uses a static permittivity of 8.8 to 10.5 by axis.", "This Ba has its usual valence at a charge of +1, so at −1 the last electrons may be trapped on the host's atoms beside it. Only the nearest neighbours are listed, so longer bonds may be left out.", "The remaining notes are on the crystal's structure and ground state.", "The gap in r²SCAN is typically 20 to 30% too narrow, by our tests."], "caution": "Some of these results are doubtful; see the notes after them.", "values": {"host_band_gap_eV": 6.66, "stable_charges": null, "transition_levels": [{"charges": "+1/-1", "above_valence_band_eV": null, "below_conduction_band_eV": null}]}, "structure": {"cell": {"a": 7.381, "b": 5.544, "c": 17.156, "beta": 90.33}, "sites": [["K", "4g", 0.0265, 0.2474, 0.417], ["Ca", "2e", 0, 0.7034, 0.25], ["Ca", "2f", 0.5, 0.6505, 0.25], ["Ca", "4g", 0.2455, 0.261, 0.5909], ["Ca", "4g", 0.4898, 0.2342, 0.4194], ["Si", "4g", 0.2241, 0.2114, 0.2369], ["Si", "4g", 0.2673, 0.2492, 0.9341], ["O", "2e", 0, 0.2574, 0.25], ["O", "4g", 0.0726, 0.252, 0.8876], ["O", "4g", 0.2464, 0.072, 0.7156], ["O", "4g", 0.2751, 0.0256, 0.9979], ["O", "4g", 0.2732, 0.3903, 0.1646], ["O", "4g", 0.2935, 0.4937, 0.9867], ["O", "4g", 0.3224, 0.3141, 0.3129], ["O", "4g", 0.4473, 0.2075, 0.8806]], "relaxed_in": "r²SCAN", "starting_structure": "a calculated one from the Open Quantum Materials Database"}, "ground_state": {"method": "r²SCAN", "program": "our DFT code", "energy_above_hull_meV_per_atom": 0, "magnetic_order": "none"}, "notes_on_the_results": {"notes": ["VASP then ran HSE06 on two of the defect's structures and on the perfect cell, with the atoms held. Those are the states that were stable in r²SCAN or might become so, and the hybrid hasn't tested any other charge. The valence-band top is the perfect cell's highest level, moved by r²SCAN's step from its k-point to the true top, and the gap of 6.7 eV is HSE06's by our DFT code.", "The study in r²SCAN has these doubts. At a charge of −1, but for the move of the conduction-band bottom to HSE06's, electrons are bound hardly more deeply than in the perfect crystal, if at all, and may lie on the host. So that charge isn't counted. Whether a charge more negative than 0 is stable isn't known, since that turns on an energy that this method can't give. The hybrid ran only on its structures, so a level beside a charge of −1 isn't settled here either.", "As the Fermi level rises through the gap, the defect's charge seems to go from +1 to −1. (+1/−1) isn't settled: at a charge of 0, the search for a trapped electron found only one that has at most a quarter of its orbital on any one atom, and whose depth this method can't give. Such a carrier can still be a small polaron that one atom shares with its neighbours. By r²SCAN or r²SCAN+rVV10, with the self-interaction taken out, most that we examined had over two thirds of their orbital on seven atoms. Whatever that state's energy, the charges +1 and −1 cross 6.18 eV above the valence-band top and 0.48 eV below the conduction-band bottom, so the donor level is at least that deep. The charge of −1 may not be stable at all, since the state at a charge of 0 may lie lower.", "Counting from the valence-band top, the study from r²SCAN's energies, in the same gap, has (+1/−1) unsettled at 6.12 eV. Not all of that study's levels are settled.", "At a charge of +1, it has 9 O at 2.67 to 3.09 Å and 2 Si at 3.27 to 3.31 Å, where K had 9 O at 2.71 to 3.20 Å and 2 Si at 3.22 to 3.29 Å. At a charge of −1, it has 9 O at 2.73 to 3.02 Å and 3 Si at 3.11 to 3.37 Å, where K had 9 O at 2.71 to 3.20 Å and 3 Si at 3.22 to 3.36 Å.", "At a charge of −1 the extra electrons spread widely from each of the search's usual starting structures that settled in PBEsol, whose conduction band lies too low. So four distorted starting structures were relaxed again at a k-point where that band lies 0.60 eV higher. The lowest structure that kept those electrons localised was relaxed in r²SCAN at the usual k-point, and kept them there too.", "HSE06 often makes so wide a gap too narrow, by a few tenths of an eV or, in the widest, by over 2 eV, so levels may lie further from one edge or both than is given, and one just inside the true gap may be missed."], "on_the_method": {"known_error": "Twenty donors' levels were 0.13 eV from measured ones on average, but the eight deeper than 0.1 eV were 0.3 off and the worst 1.2."}}, "run_times": {"this_property": ["Our DFT code, r²SCAN single point (54 atoms, 12 k-points): 25 s on 4 vCPUs (AMD EPYC).", "Our DFT code, HSE06 single point with band energies (54 atoms, 8 k-points, bands at 3 k-points): 7.2 min on 16 vCPUs (AMD EPYC).", "Our DFT code, r²SCAN single point with band energies (54 atoms, 24 k-points, bands at 4 k-points): 17 s on 16 vCPUs (AMD EPYC).", "Our DFT code, r²SCAN DFPT Γ-point phonons, permittivity and Born charges with their ground state (54 atoms, 12 k-points, further k-points of its own for the field's response): 3.1 min on 16 vCPUs (AMD EPYC).", "pydefect, finite-size charge corrections, 19 runs: 2 to 8 s each on 4 vCPUs (AMD EPYC), summing to 72 s.", "Its runs, timed or not, include those on the perfect crystal, and the semilocal search for the defect's structures."]}}